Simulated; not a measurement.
{"formula": "CuCl2", "space_group": "C2/m", "property": "relaxed structure and ground state", "method": {"name": "r²SCAN", "program": "ABINIT 10.8.3", "in_general": "The crystal is relaxed with density functional theory in ABINIT, a plane-wave PAW code, using r²SCAN, a meta-GGA functional, with spin. DFT starts from a learned potential's guess (PET-MAD or PET-OMat) where that lies near the starting structure, and from the starting structure too where the guess goes far. A few collinear magnetic orders are tried wherever a moment survives, and the relaxation keeps the starting symmetry unless such an order lowers it. All this is at 0 K, for perfectly ordered crystals, without zero-point energy, spin–orbit coupling, a Hubbard U or long-range dispersion forces. ABINIT's PAW files are the JTH set, which was made with PBE."}, "caution": "Some of these results are doubtful; see the notes after them.", "values": {"volume_Å3_per_atom": 22.87, "density_g_per_cm3": 3.25, "formation_energy_eV_per_atom": -0.75, "band_gap_eV": 1.23, "least_direct_gap_eV": 1.26, "magnetic_order": "antiferromagnetic", "net_spin_moment_μB_per_formula_unit": 0.0, "largest_atomic_spin_moment_μB": 0.57}, "structure": {"cell": {"a": 6.983, "b": 3.301, "c": 6.845, "beta": 119.57}, "sites": [["Cu", "2a", 0, 0, 0], ["Cl", "4i", 0.2764, 0, 0.7718]], "relaxed_in": "r²SCAN", "starting_structure": "a measured one from the Crystallography Open Database", "before_relaxation": {"space_group": "C2/m", "cell": {"a": 6.904, "b": 3.299, "c": 6.635, "beta": 119.5}, "sites": [["Cu", "2a", 0, 0, 0], ["Cl", "4i", 0.2754, 0, 0.7706]]}}, "measured": ["Measured at an unlisted temperature: a = 6.904 Å, b = 3.299 Å, c = 6.635 Å and β = 119.50° (Burns and Hawthorne, American Mineralogist 78, 187, 1993; COD 9001506). The relaxed volume is 4.3% larger. In the measured cell, the relaxed fractional coordinates put every atom within 0.01 Å of its measured place."], "notes_on_the_results": {"notes": ["Relaxed CuCl₂: space group C2/m, 3 atoms in the primitive cell, 22.87 Å³ per atom, 3.25 g/cm³", "Neighbours: Cu has 6 Cl (4 at 2.28 and 2 at 3.02 Å). Cl has 3 Cu (2 at 2.28 and 1 at 3.02 Å, the nearest two 93° apart). The shortest Cu–Cu distance is 3.30 Å.", "The strongest bonds, judged by their lengths, form chains, and the shortest contact between those is Cu–Cl at 3.02 Å.", "Formation energy: −0.750 eV per atom, from fcc Cu (space group Fm-3m) and Cl₂ molecules.", "Magnetism: antiferromagnetic, with no net moment. Spins are opposed in half of the Cu–Cu pairs at 3.30 Å and in 1/4 at 3.86 Å. The spins form (111) layers 2.4 Å apart, two up and two down. The moments within atomic spheres, whose radii are about 0.4 of each atom's shortest bond and so grow with it, are Cu ±0.57; Cl ±0.16 and 0.00 μB.", "This is the lowest state found from 11 collinear starts. On the structure relaxed from parallel spins, rougher runs with fewer k-points give the states these energies in meV per Cu, by the share of Cu–Cu pairs that are opposed: none at 3.31 Å, all at 3.84 Å and none at 6.19 Å, −4.3; none at 3.31 Å, all at 3.84 Å and all at 6.19 Å, −3.2; this order (half at 3.31 Å, 1/4 at 3.84 Å and 3/4 at 6.19 Å), −0.1; parallel, 0; all at 3.31 Å, half at 3.84 Å and half at 6.19 Å, +24. With each relaxed and with the full k-points, this state lies 10.4 meV per Cu below parallel spins. The order that is lowest in the list ends 7.5 meV per Cu above this one. The list leaves out further states, from +1.5 up.", "By our own fit to the orders' energies, the couplings compete. So a non-collinear order, which this search leaves out, is likely to be lower.", "This order strains the crystal by up to 0.2% and shifts atoms by up to 0.01 Å, which is averaged out in the structure above. Before that averaging, Cu has 6 Cl (4 at 2.28, 1 at 3.00 and 1 at 3.04 Å).", "Band gap (r²SCAN): 1.23 eV, indirect. The least direct gap is 1.26 eV. That is in the zone of the magnetic cell, which is 4 times as large as the crystal's primitive cell and folds its bands."]}, "run_times": {"this_calculation": ["ABINIT, r²SCAN single point, 18 runs: from 64 s (3 atoms, 128 k-points, light settings) to 12 min (12 atoms, 32 k-points, spin-polarised, light settings) on 16 vCPUs, summing to 91 min.", "The learned potential PET-OMat, finite-difference Hessian to precondition DFT's relaxation, 6 runs: from 5 s (3 atoms) to 13 s (12 atoms) on 4 vCPUs, summing to 56 s.", "ABINIT, r²SCAN relaxation, 6 runs (spin-polarised): from 14 min (3 atoms, 512 k-points, 4 steps) to 87 min (12 atoms, 128 k-points, 3 steps) on 16 vCPUs, summing to 3.9 h.", "ABINIT, r²SCAN single point with band energies (12 atoms, 128 k-points, bands at 263 k-points, spin-polarised): 46 min on 16 vCPUs (AMD EPYC).", "Together these used 98 vCPU-hours."]}}